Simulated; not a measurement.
{"formula": "Ag2Zn5Al", "space_group": "Pbam", "property": "plasma frequency and Fermi velocity", "method": {"name": "r²SCAN", "program": "The DFT code and BoltzTraP2 26.3.1", "known_error": "In our tests on 28 metals, its plasma frequencies missed the measured ones by 13% in the median and were mostly too high, most of all in the magnets Fe and FeSn, at 1.7 and 2.6 times the measured."}, "notes": ["BoltzTraP2 interpolated the bands from 14432 irreducible k-points. The sums over the Fermi surface are at 300 K, without spin–orbit coupling. The plasma frequency is Drude's, unscreened. All electrons are taken to have one mean free path λ, which isn't calculated. Correlations that make electrons heavier are left out."], "structure": {"cell": {"a": 5.643, "b": 10.872, "c": 3.946}, "sites": [["Ag", "4g", 0.251, 0.375, 0], ["Zn", "2b", 0, 0, 0.5], ["Zn", "4g", 0.2493, 0.126, 0], ["Zn", "4h", -0.001, 0.7503, 0.5], ["Al", "2d", 0, 0.5, 0.5]], "relaxed_in": "r²SCAN", "starting_structure": "a calculated one from the Alexandria database"}, "values": {"plasma_frequency_eV": 8.02, "rms_fermi_velocity_1e5_m_per_s": 11.4, "resistivity_times_mean_free_path_1e-16_ohm_m2": 9.34, "lowest_plasma_frequency_eV": 7.03, "highest_plasma_frequency_eV": 8.52, "resistivity_times_mean_free_path_along_best_axis_1e-16_ohm_m2": 8.06, "resistivity_times_mean_free_path_along_worst_axis_1e-16_ohm_m2": 12.1}, "ground_state": {"method": "r²SCAN", "program": "dft", "energy_above_hull_meV_per_atom": 63, "magnetic_order": "none"}, "notes_on_the_results": {"notes": ["The plasma frequency is 8.52 eV along a, 8.43 along c and 7.03 along b, with a root mean square of 8.02. On their own k-mesh, these sums have 0.29 states per eV and atom at the Fermi level.", "The resistivity times λ is 8.06 × 10⁻¹⁶ Ω m² along a, 8.73 along c and 12.1 along b, with a harmonic mean of 9.34."]}, "run_times": {"this_property": ["r²SCAN single point with band energies, 34 runs (16 atoms, 180 k-points): from 12 s (bands at 64 k-points) to 58 s (bands at 1,031 k-points) on 16 vCPUs, summing to 22 min.", "BoltzTraP2, band interpolation and Boltzmann transport, 5 runs (16 atoms, 12 bands): from 21 s (64 irreducible k-points) to 50 s (2,580 irreducible k-points) on 4 vCPUs (Intel Xeon), summing to 2.4 min.", "BoltzTraP2, band interpolation and Boltzmann transport, 2 runs (16 atoms, 12 bands): 2.9 min (6,984 irreducible k-points) and 15 min (14,432 irreducible k-points) on 32 vCPUs.", "Together these used 16 vCPU-hours."]}}